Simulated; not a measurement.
{"formula": "La3RuAg", "space_group": "Pnma", "property": "relaxed structure and formation energy", "method": {"name": "r²SCAN", "program": "dft", "known_error": "On alloys and other crystals with few anions or none in our tests, it missed measured formation enthalpies by 0.05 eV per atom and volumes by 1.5% on average. Its competing phases and elements may have used any of our builds. Put on one zero, their energies agreed within 0.13 meV per atom in nine of ten, but about one magnetic run in fifty ended in another state."}, "notes": ["A learned potential took the relaxation's first steps, and DFT finished it. No distortion of lower symmetry was looked for, except any that an order of spins or orbitals brings, so the crystal may be unstable against one.", "The hull is built from a list of measured and predicted phases of these elements, in the same method. Most of those were relaxed by a learned potential and then loosely by DFT, which in a few left the potential's cell as it was.", "In our tests the cohesive energies of 22 transition metals missed by 0.4 eV per atom on average, and a compound carries its elements' errors in proportion.", "The states at the Fermi level are averaged over about 0.1 eV.", "A label such as La1 counts that element's sites, in the structure's order.", "The formation energy is relative to double hcp La, hcp Ru and fcc Ag.", "Our list of phases has no other structure of this formula, so none was compared."], "values": {"formation_energy_eV_per_atom": -0.315, "energy_above_hull_meV_per_atom": 0, "cohesive_energy_eV_per_atom": 4.51, "band_gap_eV": 0.0, "states_at_fermi_level_per_eV_per_atom": 0.81, "unenhanced_sommerfeld_coefficient_mJ_per_K2_per_mol_of_atoms": 1.91, "density_g_per_cm3": 7.0, "volume_Å3_per_atom": 29.68, "magnetic_order": "none", "dimensions_of_bonding": 3, "is_polar": false, "nearest_neighbours_Å": {"La–Ru": 2.48, "La–Ag": 3.22}, "neighbours": {"La1": "3 Ru (2 at 3.00 and 1 at 3.01 Å), 2 Ag at 3.32 and 3.58 Å and 9 La at 3.72 to 4.03 Å", "La2": "2 Ru at 2.84 Å (104° apart), 3 Ag (2 at 3.22 and 1 at 3.81 Å) and 8 La at 3.56 to 4.05 Å [1 more Ru at 4.02 Å]", "La3": "1 Ru at 2.48 Å, 4 Ag (2 at 3.42 and 2 at 3.44 Å) and 7 La at 3.90 to 4.05 Å", "Ru": "6 La (1 at 2.48 and 5 at 2.84 to 3.01 Å) [octahedron, uneven bonds, angles 79 to 104°]", "Ag": "9 La at 3.22 to 3.81 Å and 1 Ru at 3.82 Å"}, "lowest_mixture_of_other_formulas": [{"formula": "La2Ru", "space_group": "Pnma", "share_of_atoms": 0.6, "formation_energy_eV_per_atom": -0.319, "structure_is_from": "OQMD"}, {"formula": "LaAg", "space_group": "Pnma", "share_of_atoms": 0.4, "formation_energy_eV_per_atom": -0.268, "structure_is_by_analogy": true}], "energy_above_that_mixture_meV_per_atom": -16}, "structure": {"cell": {"a": 8.893, "b": 4.469, "c": 14.938}, "sites": [["La", "4c", 0.0023, 0.25, 0.1108], ["La", "4c", 0.1502, 0.25, 0.5241], ["La", "4c", 0.3229, 0.25, 0.7987], ["Ru", "4c", 0.2006, 0.25, 0.9478], ["Ag", "4c", 0.3886, 0.25, 0.1777]], "relaxed_in": "r²SCAN", "before_relaxation": {"source": "a calculated one from the Alexandria database", "space_group": "Pnma", "cell": {"a": 8.877, "b": 4.456, "c": 15.074}, "sites": [["La", "4c", 0.0033, 0.25, 0.1099], ["La", "4c", 0.151, 0.25, 0.5225], ["La", "4c", 0.3248, 0.25, 0.7965], ["Ru", "4c", 0.1964, 0.25, 0.9487], ["Ag", "4c", 0.39, 0.25, 0.1782]]}}, "notes_on_the_results": {"notes": ["No lower state came from starting with parallel or opposed spins."]}, "run_times": {"relaxation_and_ground_state": ["The learned potential PET-MAD, first guess at the structure, which DFT may not use (20 atoms): 11 s on 4 vCPUs (Intel Xeon).", "r²SCAN single point, 2 runs (20 atoms): 72 s (60 k-points, light settings) and 84 s (16 k-points, spin-polarised) on 4 vCPUs (Intel Xeon).", "r²SCAN single point, 11 runs (20 atoms): from 11 s to 53 s (both of those: 60 k-points, spin-polarised, light settings) on 16 vCPUs, summing to 5.0 min.", "r²SCAN relaxation (20 atoms, 72 k-points, 9 steps): 30 s on 16 vCPUs (AMD EPYC).", "r²SCAN single point with band energies (20 atoms, 84 k-points, bands at 84 k-points): 59 s on 16 vCPUs (Intel Xeon).", "Together these used 1.9 vCPU-hours."]}}